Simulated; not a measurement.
{"formula": "Ra2NH", "space_group": "P-3m1", "property": "electric field gradients and quadrupole couplings", "method": {"name": "r²SCAN+rVV10", "program": "dft", "known_error": "In our tests on 74 crystals, 83 quadrupole couplings of various elements lay typically 10% from the measured ones, and within 25% four times in five, though small ones can be far off."}, "notes": ["The gradients are for atoms at rest. Vzz is the tensor's principal value of largest size. A coupling is the size of eQVzz/h, for the isotope's tabulated quadrupole moment Q (Stone, IAEA, INDC(NDS)-0833, 2021).", "We haven't compared a gradient at Ra with measurement, so the known error doesn't cover it.", "Our tests had no ²H, and no ¹⁴N in a molecule. Where water or a CH₃, NH₃ or NH₄ group turns, a measured coupling is an average, and can be far smaller.", "The values leave out spin–orbit coupling.", "The remaining notes are on the crystal's structure and ground state.", "Nearly all the compounds of Ra from which the hull is built are copies of like elements' compounds, so a missing competing phase is likelier than usual.", "The gap in r²SCAN+rVV10 is typically 20 to 30% too narrow, by our tests."], "structure": {"cell": {"a": 4.019, "c": 7.049}, "sites": [["Ra", "2d", "1/3", "2/3", 0.2249], ["N", "1a", 0, 0, 0], ["H", "1b", 0, 0, 0.5]], "relaxed_in": "r²SCAN+rVV10", "starting_structure": "a guess, made by putting other elements into another crystal's structure, with its cell estimated from like compounds, by learned potentials and a fit to DFT's volumes"}, "values": {"sites": {"Ra": {"Vzz_1e21_V_per_m2": -12.2, "asymmetry": 0.0}, "N": {"Vzz_1e21_V_per_m2": 0.26, "asymmetry": 0.0, "Vzz_axis": "along c", "isotope": "14N", "quadrupole_coupling_size_MHz": 0.13, "highest_NQR_line_MHz": 0.097}, "H": {"Vzz_1e21_V_per_m2": 0.02, "asymmetry": 0.0, "isotope": "2H", "quadrupole_coupling_size_MHz": 0.0014, "highest_NQR_line_MHz": 0.001}}}, "ground_state": {"method": "r²SCAN+rVV10", "program": "dft", "energy_above_hull_meV_per_atom": 0, "magnetic_order": "none"}, "notes_on_the_results": {"notes": ["By Löwdin's projections, N's p orbital along the axis of Vzz holds 1.37 electrons, and the two across it 1.38 each on average. These counts move charge from anions to cations, so they compare only between sites with like neighbours, and to about 0.03 electron. In our tests an imbalance of under 0.2 electron followed the gradient poorly."]}, "run_times": {"this_property": ["r²SCAN+rVV10 single point with electric field gradients (4 atoms, 450 k-points): 15 s on 4 vCPUs (Intel Xeon).", "r²SCAN+rVV10 single point (4 atoms, 450 k-points): 12 s on 4 vCPUs (Intel Xeon).", "Together these used 1.8 vCPU-minutes."]}}